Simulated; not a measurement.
{"formula": "LiRh3Cd4", "space_group": "I4/mmm", "property": "plasma frequency and Fermi velocity", "method": {"name": "r²SCAN", "program": "The DFT code and BoltzTraP2 26.3.1", "known_error": "In our tests on 28 metals, its plasma frequencies missed the measured ones by 13% in the median and were mostly too high, most of all in the magnets Fe and FeSn, at 1.7 and 2.6 times the measured."}, "notes": ["BoltzTraP2 interpolated the bands from 161 irreducible k-points. The sums over the Fermi surface are at 300 K, without spin–orbit coupling. The plasma frequency is Drude's, unscreened. All electrons are taken to have one mean free path λ, which isn't calculated. Correlations that make electrons heavier are left out."], "structure": {"cell": {"a": 4.524, "c": 12.759}, "sites": [["Li", "2a", 0, 0, 0], ["Rh", "2b", 0, 0, 0.5], ["Rh", "4e", 0, 0, 0.2521], ["Cd", "8g", 0, 0.5, 0.1261]], "relaxed_in": "r²SCAN", "starting_structure": "a calculated one from the Alexandria database"}, "values": {"plasma_frequency_eV": 4.8, "rms_fermi_velocity_1e5_m_per_s": 6.51, "resistivity_times_mean_free_path_1e-16_ohm_m2": 14.8, "lowest_plasma_frequency_eV": 4.45, "highest_plasma_frequency_eV": 4.96, "resistivity_times_mean_free_path_along_best_axis_1e-16_ohm_m2": 13.8, "resistivity_times_mean_free_path_along_worst_axis_1e-16_ohm_m2": 17.3}, "ground_state": {"method": "r²SCAN", "program": "dft", "energy_above_hull_meV_per_atom": 0, "magnetic_order": "none"}, "notes_on_the_results": {"notes": ["The plasma frequency is 4.96 eV in the ab plane and 4.45 along c, with a root mean square of 4.80. On their own k-mesh, these sums have 0.34 states per eV and atom at the Fermi level.", "The resistivity times λ is 13.8 × 10⁻¹⁶ Ω m² in the ab plane and 17.3 along c, with a harmonic mean of 14.8."]}, "run_times": {"this_property": ["r²SCAN single point with band energies, 2 runs (8 atoms, 400 k-points): 18 s (bands at 65 k-points) and 29 s (bands at 161 k-points) on 4 vCPUs (Intel Xeon).", "r²SCAN single point with band energies (8 atoms, 400 k-points, bands at 320 k-points): 19 s on 16 vCPUs (Intel Xeon).", "BoltzTraP2, band interpolation and Boltzmann transport, 2 runs (8 atoms, 6 bands): 9 s (65 irreducible k-points) and 11 s (161 irreducible k-points) on 4 vCPUs (AMD EPYC).", "Together these used 9.5 vCPU-minutes."]}}